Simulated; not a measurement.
{"film": "amorphous Hf₂Si₂O₅N₂", "guest": "Ir", "method": "Plane-wave PAW DFT in our DFT code, at Γ, in fixed periodic cells with one added atom of the guest. Many starts were proposed by a learned potential, and r²SCAN found every structure here, with a cutoff of 330 eV, coarse grids and a held total spin. Energies are single points at those structures, with a free spin and the program's search for lower electronic states, in r²SCAN, r²SCAN+rVV10 and PBEsol at 570 eV, and in HSE06 and DD-PBE0 at 510 eV. (The cutoffs are smooth, and the program's warnings quote their upper ends, 10% higher.) Another method may prefer another site, spin or path than r²SCAN's. DD-PBE0 is PBE0 with 1/ε∞ of exact exchange, here 0.27. A full shell with a wide gap was tested for a magnetic state only in r²SCAN. There is no spin–orbit coupling, and no thermal or zero-point term. A cell's highest filled and lowest empty Kohn–Sham levels are given where they lie at the guest, shifted for its images, which can put them outside the gap.", "cells": "The film is modelled by 6 periodic cells, with no surface, which were chosen from 12 for a low energy, a wide gap and few dangling bonds. First the learned potential PET-MAD-S 1.6 quenched them from the melt at a median rate of about 70 K/ps, with springs to keep hot anions from pairing. r²SCAN, in an earlier build of our DFT code, then aged each by keeping whichever of over 100 local disturbances lowered it, and r²SCAN+rVV10 relaxed it to zero stress. This record uses 2 of them.", "check_against_measurements": "We found no measured energy of solution or charge level to check these against. Ten ions' bonds in silica, two silicate glasses and As₂Se₃ were a mean of 3.7% from those in X-ray absorption, and mostly too long, which missed our mark of 3%. The measured ions have compensating charges nearby, which these lack, and six are in a glass of another composition.", "known_errors": "Cells scatter by a median 0.14 eV, and in 10 trials another seed's first search moved the stablest energy by a mean of 0.15 eV (each about 6% of a typical one), and at worst by 0.65 eV. In cells four times as large, 9 energies at charge +1 moved by a mean of 0.02 eV (about 1%), 16 at +2 by 0.10 eV (2%), and 10 at higher charges by 0.25 eV (5%), and at worst by 0.53 eV. About a tenth of charged sites have a potential that is centred away from the guest, and can be further off. VASP's r²SCAN, at the same structures, differed from 21 energies of solution by a mean of 0.04 eV (1.5%). A search twice as hard found a site over 0.1 eV lower for 16 of 81 charges, and ended that much higher for 3. Real films have rarer and deeper sites, and other defects, than a few small cells do, and their density may differ.", "film_alone": {"atoms_in_a_cell": {"Hf": 20, "N": 20, "O": 50, "Si": 20}, "density_g_per_cm3": 6.31, "r²SCAN_permittivity_at_Γ_as_a_median_of_three_cells": {"static": 11.9, "optical": 3.76}, "gap_at_Γ_eV": {"r²SCAN": 3.48, "r²SCAN+rVV10": 3.44, "PBEsol": 3.03, "HSE06": 4.38, "DD-PBE0": 5.3}}, "definitions": "An energy of solution is that of moving one atom from its own crystal (fcc Ir, relaxed in each semilocal method on a dense mesh), or from the vacuum, to the lowest site found in a cell. Any electrons go to or from the middle of that method's gap. A real contact sets another Fermi level, and each eV higher adds the charge × 1 eV, so a negative energy needn't mean that the metal dissolves. A charge is the whole cell's, and needn't be the guest's oxidation state. Its images are corrected by Kumagai and Oba's scheme. Charges from −1 to +3 were tried. A learned potential relaxed over 100 starts in a cell, in its voids and its bonds, and at each charge r²SCAN relaxed the lowest few and some others. The guest replaces no atom, so a slow reaction with the film could end lower. A charge has values only if r²SCAN leaves no loose electron, hole or spin in the film in at least half of the cells, though the film's own bonds may take up or give a pair of electrons. A level under 0 or over the gap lies in a band. Two of the film's atoms count as bonded up to 0.33 Å over their covalent radii's sum, unless both are Si, Ge, B or P and they share two or more N, O or C neighbours. A bond is listed as broken or made only if their distance also changes by over 0.5 Å, and a metal's contacts with metals, Si or Ge aren't listed.", "stablest_charge_at_mid-gap": {"r²SCAN": "0", "r²SCAN+rVV10": "0", "PBEsol": "−1", "HSE06": "+1", "DD-PBE0": "+1"}, "its_mean_energy_of_solution_eV": {"from_its_crystal": {"r²SCAN": 2.76, "r²SCAN+rVV10": 2.7, "PBEsol": 2.81}, "from_the_free_atom": {"r²SCAN": -4.34, "r²SCAN+rVV10": -4.88, "PBEsol": -5.56, "HSE06": -3.85, "DD-PBE0": -3.82}}, "references'_moments_μB": {"the_free_atom": 3.0}, "mean_charge_levels_over_the_valence_edge_eV": {"r²SCAN": {"+3/+1": 0.73, "+1/0": 1.57, "0/−1": 1.89}, "r²SCAN+rVV10": {"+3/+1": 0.74, "+1/0": 1.56, "0/−1": 1.89}, "PBEsol": {"+3/+1": 0.61, "+1/−1": 1.48}, "HSE06": {"+3/+1": 1.35, "+1/0": 2.29, "0/−1": 2.52}, "DD-PBE0": {"+3/+1": 1.85, "+1/0": 2.75, "0/−1": 3.06}}, "methods_agree_on": {"the_stablest_charge": false, "the_sign_from_its_crystal": true, "the_sign_from_the_free_atom": true}, "by_charge": {"−1": {"mean_from_its_crystal_eV": {"r²SCAN": 2.91, "r²SCAN+rVV10": 2.86, "PBEsol": 2.81}, "mean_from_the_free_atom_eV": {"r²SCAN": -4.19, "r²SCAN+rVV10": -4.71, "PBEsol": -5.56, "HSE06": -3.42, "DD-PBE0": -3.31}, "r²SCAN_lowest_sites": {"cell 1": {"the_same_in_VASP_6.6.1_eV": 2.91, "charge_correction_in_that_eV": 0.15, "film's_bonds_changed": {"broken": {"Hf–O": 1}, "made": {"Hf–N": 1}}, "neighbours_Å": "N 2.06, O 2.09, Hf 2.58, Hf 2.62, N 2.65, Hf 2.88", "guest's_Bader_charge_e": -0.46, "cell's_moment_μB": 0, "highest_filled_level": {"over_the_film's_valence_edge_eV": 1.38, "share_on_the_guest": 0.67}, "atoms_within_3.6_Å_of_the_guest_xyz": "N 0.46 2.00 -0.19; O 0.03 -1.95 0.75; Hf -0.02 1.24 -2.26; Hf 2.51 0.76 -0.09; N -2.65 -0.04 -0.07; Hf -1.97 -1.70 1.08; Hf -2.18 1.39 1.28; Si 0.81 2.51 1.40; N -1.74 -0.17 2.48; O -0.30 -2.09 -2.32; O 2.91 -1.02 0.80; Si -0.40 0.47 3.23; N -0.33 2.04 2.56; O 2.77 0.11 -1.84; O -1.63 2.46 -1.57; O 2.19 1.74 1.88; Hf 1.70 -2.39 1.71; O 1.07 -0.41 3.20"}, "cell 2": {"from_its_crystal_eV": 2.85, "charge_correction_in_that_eV": 0.16, "film's_bonds_changed": "none", "neighbours_Å": "N 2.00, O 2.08, O 2.59, O 2.65, Hf 2.66, Hf 2.85", "guest's_Bader_charge_e": -0.49, "cell's_moment_μB": 0, "highest_filled_level": {"over_the_film's_valence_edge_eV": 0.96, "share_on_the_guest": 0.54}, "atoms_within_3.6_Å_of_the_guest_xyz": "N 1.04 -0.30 -1.68; O -1.52 -0.08 1.42; O -0.01 -2.37 1.04; O -2.00 -0.57 -1.65; Hf -0.81 -2.29 -1.08; Hf -1.66 1.92 0.90; Hf 2.14 1.32 -1.05; Hf 0.05 -0.78 2.67; Hf -0.96 1.12 -2.44; N 1.25 2.57 0.40; N -0.30 1.92 2.65; Si 1.27 2.32 2.09; N -1.61 2.75 -1.16; O 0.94 2.41 -2.20"}}}, "0": {"mean_from_its_crystal_eV": {"r²SCAN": 2.76, "r²SCAN+rVV10": 2.7, "PBEsol": 3.0}, "mean_from_the_free_atom_eV": {"r²SCAN": -4.34, "r²SCAN+rVV10": -4.88, "PBEsol": -5.37, "HSE06": -3.75, "DD-PBE0": -3.71}, "r²SCAN_lowest_sites": {"cell 1": {"the_same_in_VASP_6.6.1_eV": 2.41, "film's_bonds_changed": {"broken": {"Hf–N": 2, "Hf–O": 1, "Si–N": 1, "Si–O": 2}, "made": {"Hf–O": 3, "Hf–N": 1, "Si–N": 1, "Si–O": 1}}, "neighbours_Å": "N 2.03, O 2.10, Si 2.20, O 2.42", "guest's_Bader_charge_e": -0.15, "cell's_moment_μB": 1.0, "guest's_Hirshfeld_moment_μB": 0.83, "highest_filled_level": {"over_the_film's_valence_edge_eV": 1.3, "share_on_the_guest": 0.57}, "lowest_empty_level": {"over_the_film's_valence_edge_eV": 2.88, "share_on_the_guest": 0.71}}, "cell 2": {"from_its_crystal_eV": 3.05, "film's_bonds_changed": "none", "guest's_Bader_charge_e": -0.25, "cell's_moment_μB": 1.0, "guest's_Hirshfeld_moment_μB": 0.53, "highest_filled_level": {"over_the_film's_valence_edge_eV": 0.81, "share_on_the_guest": 0.41}, "lowest_empty_level": {"over_the_film's_valence_edge_eV": 2.2, "share_on_the_guest": 0.46}, "atoms_within_3.6_Å_of_the_guest_xyz": "N -1.16 0.54 -1.68; N 1.42 -1.22 -1.07; O -2.04 -1.30 0.69; N 1.82 -0.93 1.49; Hf 0.07 2.23 -1.30; Hf 2.57 0.66 0.26; Si 1.53 -2.19 0.36; Hf 0.02 -0.93 -2.79; O 0.02 -2.94 0.59; O 1.81 2.58 0.01; Hf -2.15 0.22 2.34; Si -1.34 -2.58 1.47; O -1.31 -2.25 -2.05; Hf -2.91 -1.12 -1.34; O 0.28 2.35 2.49; N -1.02 3.31 0.09"}}}, "+1": {"mean_from_its_crystal_eV": {"r²SCAN": 2.93, "r²SCAN+rVV10": 2.85, "PBEsol": 2.88}, "mean_from_the_free_atom_eV": {"r²SCAN": -4.17, "r²SCAN+rVV10": -4.73, "PBEsol": -5.49, "HSE06": -3.85, "DD-PBE0": -3.82}, "r²SCAN_lowest_sites": {"cell 1": {"the_same_in_VASP_6.6.1_eV": 2.95, "charge_correction_in_that_eV": 0.12, "film's_bonds_changed": {"broken": {"Hf–N": 1, "Hf–O": 1}, "made": {"Hf–N": 1, "Hf–O": 1}}, "neighbours_Å": "O 2.03, N 2.07, O 2.10, O 2.14, Hf 2.58", "guest's_Bader_charge_e": 0.48, "cell's_moment_μB": 0, "highest_filled_level": {"over_the_film's_valence_edge_eV": 0.67, "share_on_the_guest": 0.64}, "atoms_within_3.6_Å_of_the_guest_xyz": "O -1.88 -0.42 0.65; N -0.68 -0.46 -1.90; O 1.70 1.15 -0.43; O 0.76 0.62 1.90; Hf 0.26 2.54 0.38; Hf 2.66 -0.16 0.96; Si -2.69 1.01 0.88; O 0.65 -2.99 0.07; O -1.66 2.18 1.49; Hf -0.26 -2.62 -1.68; O -0.72 2.76 -1.28; O -2.04 -2.42 -0.79; Si 0.26 -0.08 3.33; Hf -2.93 -0.65 -1.48; O 3.05 -1.30 -0.57; Si 0.22 -0.36 -3.41; N 2.23 -2.02 1.86"}, "cell 2": {"from_its_crystal_eV": 2.9, "charge_correction_in_that_eV": 0.03, "film's_bonds_changed": {"broken": {"Hf–N": 2, "Hf–O": 2}, "made": {"Hf–O": 3, "Hf–N": 1}}, "neighbours_Å": "N 2.08, O 2.12, N 2.14, O 2.18, O 2.60, Hf 2.67", "guest's_Bader_charge_e": 0.38, "cell's_moment_μB": 0, "highest_filled_level": {"over_the_film's_valence_edge_eV": 0.5, "share_on_the_guest": 0.52}, "atoms_within_3.6_Å_of_the_guest_xyz": "N 1.63 -0.29 -1.25; O -1.89 -0.01 0.96; N 0.35 2.11 0.04; O -0.49 -2.10 0.36; O -1.37 -0.37 -2.18; Hf -0.50 -0.59 2.56; Hf 1.85 1.62 -1.47; Si 0.64 2.26 1.76; Hf -2.19 1.92 0.58; Hf -1.57 -2.27 -1.50; N -0.93 1.97 2.39; O 1.89 1.49 2.51; Si 0.21 -3.30 1.26; O 0.21 -2.92 -2.06; O 0.37 2.42 -2.62"}}}, "+2": {"mean_from_its_crystal_eV": {"r²SCAN": 3.98, "r²SCAN+rVV10": 3.86, "PBEsol": 3.87}, "mean_from_the_free_atom_eV": {"r²SCAN": -3.13, "r²SCAN+rVV10": -3.71, "PBEsol": -4.51, "HSE06": -2.91, "DD-PBE0": -2.9}, "r²SCAN_lowest_sites": {"cell 1": {"the_same_in_VASP_6.6.1_eV": 4.09, "charge_correction_in_that_eV": 0.5, "film's_bonds_changed": {"broken": {"Hf–N": 1, "Hf–O": 1}, "made": {"Hf–N": 1, "Hf–O": 1}}, "neighbours_Å": "O 1.97, N 1.97, O 2.06, O 2.12, Hf 2.65", "guest's_Bader_charge_e": 0.82, "cell's_moment_μB": 1.0, "guest's_Hirshfeld_moment_μB": 0.64, "highest_filled_level": {"over_the_film's_valence_edge_eV": -0.19, "share_on_the_guest": 0.59}, "lowest_empty_level": {"over_the_film's_valence_edge_eV": 0.84, "share_on_the_guest": 0.57}, "atoms_within_3.6_Å_of_the_guest_xyz": "O -1.77 -0.37 0.77; N -0.48 -0.51 -1.84; O 1.70 1.11 -0.38; O 0.80 0.55 1.88; Hf 0.34 2.59 0.42; Hf 2.75 -0.19 1.00; Si -2.64 1.05 0.93; O -0.63 2.72 -1.26; O 0.71 -3.02 0.10; O -1.59 2.20 1.52; O -1.96 -2.39 -0.73; Hf -0.18 -2.70 -1.67; Hf -2.94 -0.70 -1.42; Si 0.31 -0.12 3.35; O 3.10 -1.31 -0.55; Si 0.34 -0.41 -3.41; N -3.29 1.28 -0.63"}, "cell 2": {"from_its_crystal_eV": 3.87, "charge_correction_in_that_eV": 0.45, "film's_bonds_changed": {"broken": {"Hf–O": 3, "Si–N": 1}, "made": {"Hf–O": 1, "Si–O": 1}}, "neighbours_Å": "N 2.00, O 2.07, N 2.13, N 2.21, Si 2.41", "guest's_Bader_charge_e": 0.59, "cell's_moment_μB": 1.0, "guest's_Hirshfeld_moment_μB": 0.62, "highest_filled_level": {"over_the_film's_valence_edge_eV": 0.39, "share_on_the_guest": 0.67}, "lowest_empty_level": {"over_the_film's_valence_edge_eV": 1.26, "share_on_the_guest": 0.55}, "atoms_within_3.6_Å_of_the_guest_xyz": "N 1.62 -1.15 0.23; O -1.56 1.36 -0.04; N 1.35 1.65 0.06; N -1.58 -1.20 0.98; Si 1.19 1.05 1.82; Si -0.45 -1.41 2.27; O 0.54 -0.18 2.74; Hf -0.24 3.08 -0.01; O 0.17 2.35 2.07; Si 3.04 -0.86 -0.69; Hf -3.15 0.26 1.07; Si 1.66 -2.79 0.93; Si 2.73 2.03 -0.81; O -0.71 2.83 -1.97; N 0.40 -2.84 2.05"}}}, "+3": {"mean_from_its_crystal_eV": {"r²SCAN": 4.94, "r²SCAN+rVV10": 4.8, "PBEsol": 4.69}, "mean_from_the_free_atom_eV": {"r²SCAN+rVV10": -2.78, "PBEsol": -3.69, "HSE06": -2.18, "DD-PBE0": -2.22}, "r²SCAN_lowest_sites": {"cell 2": {"from_its_crystal_eV": 4.23, "charge_correction_in_that_eV": 1.0, "film's_bonds_changed": {"broken": {"Hf–O": 1, "Si–O": 1}, "made": {"Si–O": 1}}, "neighbours_Å": "O 1.99, O 2.04, O 2.06, O 2.11, N 2.13, O 2.14", "guest's_Bader_charge_e": 1.37, "cell's_moment_μB": 0, "highest_filled_level": {"over_the_film's_valence_edge_eV": -0.92, "share_on_the_guest": 0.57}, "lowest_empty_level": {"over_the_film's_valence_edge_eV": 2.25, "share_on_the_guest": 0.49}, "atoms_within_3.6_Å_of_the_guest_xyz": "O -0.35 -0.50 1.90; O -0.92 -1.79 -0.35; O -1.90 0.81 -0.03; O 1.73 -1.02 0.65; N 1.26 1.70 0.21; O -0.02 0.60 -2.05; Hf 1.02 0.96 2.22; Hf -1.63 2.00 -1.70; Si 1.25 -0.04 -2.89; Si 2.71 1.46 -0.75; Hf 0.67 -2.29 2.21; O 1.09 -1.65 -2.60; Si -3.06 0.54 1.11; Hf 0.33 -3.18 -1.37; N 2.68 0.55 -2.22; O -0.11 2.49 2.59"}}}}, "doubts": ["Some of these results are doubtful; see the notes after them."], "notes_on_the_results": {"doubts": ["No lower charge than the stablest was tried."]}, "run_times": ["relaxations with a learned potential, and not DFT, 20 runs (111 atoms): 6 to 30 s each on one shared H100.", "relaxations at each charge, in r²SCAN at the searches' cutoff, in our DFT code, 2 runs (111 atoms): 250 to 295 s each on one H100.", "single points in r²SCAN, then r²SCAN+rVV10, then PBEsol, with the search for lower states, in our DFT code, 12 runs (110 to 111 atoms): 100 to 437 s each on 8 vCPUs (AMD EPYC, AMD EPYC 9755).", "single points in HSE06, then DD-PBE0, with the search for lower states, in our DFT code, 2 runs (110 atoms): 17 to 23 s each on one H200.", "relaxations at each charge, in r²SCAN at the searches' cutoff, in our DFT code (111 atoms): 1,537 s on 4 vCPUs (AMD EPYC 9755).", "single points in HSE06, then DD-PBE0, with the search for lower states, in our DFT code, 10 runs (111 atoms): 32 to 65 s each on one H100.", "relaxations of the film with the guest taken out, in r²SCAN at the searches' cutoff, in our DFT code, 2 runs (110 atoms): 553 to 570 s each on 4 vCPUs (AMD EPYC 9755).", "single points in r²SCAN, with the search for lower states, in our DFT code, 2 runs (110 atoms): 261 to 488 s each on 8 vCPUs (AMD EPYC 9755).", "the free atom in r²SCAN, in our DFT code (1 atoms): 272 s on 8 vCPUs (AMD EPYC).", "the free atom in r²SCAN+rVV10, in our DFT code (1 atoms): 353 s on 8 vCPUs (AMD EPYC).", "the free atom in PBEsol, in our DFT code (1 atoms): 389 s on 8 vCPUs (AMD EPYC).", "the free atom in HSE06, in our DFT code (1 atoms): 138 s on 8 vCPUs (AMD EPYC).", "the free atom in DD-PBE0, in our DFT code (1 atoms): 143 s on 8 vCPUs (Intel Xeon).", "the guest's own crystal, relaxed in r²SCAN, in our DFT code (1 atoms): 13 s on 8 vCPUs (AMD EPYC).", "the guest's own crystal, relaxed in r²SCAN+rVV10, in our DFT code (1 atoms): 15 s on 8 vCPUs (AMD EPYC).", "the guest's own crystal, relaxed in PBEsol, in our DFT code (1 atoms): 10 s on 8 vCPUs (AMD EPYC)."]}